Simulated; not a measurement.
{"formula": "Ba3Ga3TaSi2O14", "space_group": "P321", "property": "relaxed structure and formation energy", "method": {"name": "r²SCAN", "program": "dft", "known_error": "On oxides and halides in our tests, it missed measured formation enthalpies by 0.07 eV per atom and volumes by 1% on average. Its competing phases and elements may have used any of our builds. Put on one zero, their energies agreed within 0.13 meV per atom in nine of ten, but about one magnetic run in fifty ended in another state."}, "notes": ["A learned potential took the relaxation's first steps, and DFT finished it. No distortion of lower symmetry was looked for, except any that an order of spins or orbitals brings, so the crystal may be unstable against one.", "The values with spin–orbit coupling rest on a further run, with no atom moved. All the others leave it out.", "The hull is built from a list of measured and predicted phases of these elements, in the same method. Most of those were relaxed by a learned potential and then loosely by DFT, which in a few left the potential's cell as it was.", "In our tests the cohesive energies of 22 transition metals missed by 0.4 eV per atom on average, and a compound carries its elements' errors in proportion.", "A label such as O1 counts that element's sites, in the structure's order.", "Our list of phases has no other structure of this formula, so none was compared.", "In a wide-gap oxide of Ti, V, Nb, Ta, Mo or W, the gap in r²SCAN is typically 0 to 15% below the measured edge of absorption, by our tests."], "structure": {"cell": {"a": 8.538, "c": 5.195}, "sites": [["Ba", "3e", 0.4311, 0, 0], ["Ga", "3f", 0.7441, 0, 0.5], ["Ta", "1a", 0, 0, 0], ["Si", "2d", "1/3", "2/3", 0.4808], ["O", "2d", "1/3", "2/3", 0.7878], ["O", "6g", 0.1074, 0.2171, 0.7741], ["O", "6g", 0.176, 0.7014, 0.3553]], "relaxed_in": "r²SCAN", "before_relaxation": {"source": "a measured one from the Crystallography Open Database", "space_group": "P321", "cell": {"a": 8.515, "c": 5.192}, "sites": [["Ba", "3e", 0.4321, 0, 0], ["Ga", "3f", 0.7452, 0, 0.5], ["Ta", "1a", 0, 0, 0], ["Si", "2d", "1/3", "2/3", 0.4817], ["O", "2d", "1/3", "2/3", 0.79], ["O", "6g", 0.1068, 0.217, 0.7753], ["O", "6g", 0.1757, 0.7008, 0.356]]}}, "values": {"formation_energy_eV_per_atom": -2.913, "energy_above_hull_meV_per_atom": 0, "cohesive_energy_eV_per_atom": 6.03, "band_gap_eV": 4.51, "gap_is_direct": false, "least_direct_gap_eV": 4.62, "density_g_per_cm3": 5.48, "volume_Å3_per_atom": 14.26, "magnetic_order": "none", "formation_energy_with_spin_orbit_eV_per_atom": -2.913, "band_gap_with_spin_orbit_eV": 4.5, "least_direct_gap_with_spin_orbit_eV": 4.61, "dimensions_of_bonding": 3, "is_polar": false, "nearest_neighbours_Å": {"Si–O": 1.59, "Ga–O": 1.82, "Ta–O": 1.99, "Ba–O": 2.69}, "neighbours": {"Ba": "8 O at 2.69 to 3.02 Å", "Ga": "4 O (2 at 1.82 and 2 at 1.87 Å) [GaO₄ tetrahedron, angles 105 to 128°]", "Ta": "6 O at 1.99 Å [TaO₆ octahedron]", "Si": "4 O (1 at 1.59 and 3 at 1.65 Å) [SiO₄ tetrahedron, angles 105 to 113°]", "O1": "1 Si at 1.59 Å and 3 Ba at 2.76 Å", "O2": "1 Ga at 1.82 Å, 1 Ta at 1.99 Å (Ga–O–Ta 126°) and 1 Ba at 2.69 Å", "O3": "1 Si at 1.65 Å, 1 Ga at 1.87 Å (Si–O–Ga 133°) and 2 Ba at 2.74 and 3.02 Å"}, "shortest_distances_of_other_pairs_Å": {"Ga–Si": 3.23, "Ga–Ta": 3.39, "Ba–Si": 3.56, "Ba–Ta": 3.68, "Ba–Ga": 3.73, "Ga–Ga": 3.78}, "lowest_mixture_of_other_formulas": [{"formula": "BaGa2Si2O8", "space_group": "P2_1/c", "share_of_atoms": 0.452, "formation_energy_eV_per_atom": -2.789, "structure_is_by_analogy": true}, {"formula": "Ba5Ta4O15", "space_group": "P-3m1", "share_of_atoms": 0.261, "formation_energy_eV_per_atom": -3.315, "structure_is_from": "the Materials Project"}, {"formula": "Ba2Ga2SiO7", "space_group": "P2_1", "share_of_atoms": 0.209, "formation_energy_eV_per_atom": -2.796, "structure_is_by_analogy": true}, {"formula": "BaGa4O7", "space_group": "P6_3/m", "share_of_atoms": 0.078, "formation_energy_eV_per_atom": -2.316, "structure_is_by_analogy": true}], "energy_above_that_mixture_meV_per_atom": -23}, "measured": ["Measured at 298 K: a = 8.515 Å and c = 5.192 Å (Usui et al., Journal of the Ceramic Society of Japan, 2020; COD 1558725). The relaxed volume is 0.6% larger. In the measured cell, the relaxed fractional coordinates put every atom within 0.02 Å of its measured place.", "Measured: volume 14.17 Å³/atom (298 K, diffraction)."], "notes_on_the_results": {"notes": ["Through its 8 O, Ba shares edges with 4 Ba, 1 Ta and 2 Si, and corners with 6 Ga and 2 Si. Through its 4 O, Ga shares corners with 6 Ba, 2 Ta and 2 Si. Through its 6 O, Ta shares edges with 3 Ba, and corners with 6 Ga. Through its 4 O, Si shares edges with 3 Ba, and corners with 3 Ba and 3 Ga.", "The formation energy is relative to bcc Ba, α-Ga, bcc Ta, diamond Si and O₂ molecules.", "The BaGa₂Si₂O₈ in the mixture lies 10 meV per atom below a measured form, which is in space group C2/c (COD 2106371).", "The relaxed crystal is itself among the listed phases, and the Materials Project or the COD lists a sample in its space group.", "No moments survive from a start with parallel spins.", "The band gap is indirect, from K to Γ. The least direct gap lies at Γ."]}, "run_times": {"relaxation_and_ground_state": ["The learned potential PET-MAD, first guess at the structure, which DFT may not use (23 atoms): 15 s on 4 vCPUs (AMD EPYC).", "r²SCAN single point, 3 runs (23 atoms): from 17 s (36 k-points) to 62 s (144 k-points) on 4 vCPUs, summing to 1.9 min.", "r²SCAN relaxation (23 atoms, 36 k-points, 5 steps): 11 s on 16 vCPUs (AMD EPYC).", "r²SCAN single point with band energies (23 atoms, 36 k-points, bands at 58 k-points): 18 s on 16 vCPUs (AMD EPYC).", "r²SCAN single point with band energies (23 atoms, 36 k-points, bands at 16 k-points): 26 s on 4 vCPUs (AMD EPYC).", "r²SCAN+SOC single point with band energies (23 atoms, 36 k-points, bands at 10 k-points): 23 s on 16 vCPUs (AMD EPYC).", "Together these used 24 vCPU-minutes."]}}